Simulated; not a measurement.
{"formula": "NdTiO3", "space_group": "Pnma", "property": "surface energy and band edges", "of": {"face": "(0 1 0)", "terminations": ["O, with Ti at 0.38 Å beneath it as cut", "NdO, with O at 1.57 Å beneath it as cut"]}, "method": {"name": "r²SCAN+U (U = 1.4 eV on Ti) on a slab", "program": "our DFT code"}, "notes": ["The cut breaks 18.9 Nd–O (2.40 to 2.72 Å) and 6.3 Ti–O (2.03 Å) bonds per nm², for the two new faces together.", "The slab's two sides differ, so its energy and stress are their means, and any pair of numbers is in the order of the terminations.", "With a U, the d or f electrons at a face may have several states, and no other was sought.", "The slab is bare and stoichiometric. A learned potential (PET-OMat) chose its cut.", "The remaining notes are on the crystal's structure and ground state.", "Nd is calculated as trivalent, with its 4f electrons held in the core, so their moment and levels are left out. Its PAW file is pslibrary's, regenerated with an added f projector that was set by agreement with VASP.", "r²SCAN+U can choose the wrong magnetic order, or give one to a crystal that really has none.", "A U can give moments to a compound with one d electron that really has none, as it does the metal SrVO₃, and VO₂, whose ions really pair."], "caution": "Some of these results are doubtful; see the notes after them.", "values": {"mean_surface_energy_J_per_m2": null, "ionisation_energy_eV": null, "electron_affinity_eV": null}, "structure": {"cell": {"a": 5.772, "b": 7.78, "c": 5.498}, "sites": [["Nd", "4c", 0.0661, 0.25, 0.4818], ["Ti", "4a", 0, 0, 0], ["O", "4c", 0.4742, 0.25, 0.6012], ["O", "8d", 0.1971, 0.5486, 0.7007]], "relaxed_in": "r²SCAN+U (U = 1.4 eV on Ti)", "starting_structure": "a calculated one from the Materials Project", "slab": {"atoms": 60, "thickness_A": 23.3, "surface_cell": {"a": 5.5, "b": 5.77, "gamma": 90.0}}}, "ground_state": {"method": "r²SCAN+U", "program": "our DFT code", "energy_above_hull_meV_per_atom": 0, "magnetic_order_without_4f_moments": "ferromagnetic"}, "notes_on_the_results": {"notes": ["As cut, the slab has an electric field inside, from a polar cut or from charge that passes between its sides, and it wasn't relaxed. Another termination of this face needn't have one. Such a field tilts a slab's levels, and makes its energy depend on its thickness. So its figures are unreliable, and none is given as a value.", "The remaining notes are on the crystal's structure and ground state.", "The lowest calculated mixture of competing phases rests on the fitted energy of Ti, with which that metal's compounds are usually off by 0.1 eV for each of its atoms, and seldom by over 0.3. Alloys and other metal-rich compounds of Ti are left out in r²SCAN+U, and one of them might lower the mixture."], "on_the_method": {"known_error": "None applies, since it gives no value."}}, "run_times": {"this_property": ["The learned potential PET-OMat, first guess at the structure, which DFT may not use (20 atoms): 8 s on 4 vCPUs (Intel Xeon).", "The learned potential PET-OMat, screening and relaxations of candidate slabs, 4 runs: from 86 s (at most 96 atoms, 1 face) to 4.7 min (at most 96 atoms, 12 faces) on 16 vCPUs (AMD EPYC), summing to 11 min.", "Our DFT code, r²SCAN+U relaxation in a fixed cell, 8 runs (spin-polarised): from 41 s (20 atoms, 140 k-points, 5 steps) to 5.4 min (40 atoms, 20 k-points, cell with vacuum, 11 steps) on 16 vCPUs (AMD EPYC), summing to 24 min.", "Our DFT code, r²SCAN+U single point, 13 runs (spin-polarised): from 12 s (20 atoms, 140 k-points) to 23 min (60 atoms, 100 k-points, cell with vacuum) on 16 vCPUs (AMD EPYC), summing to 42 min.", "Our DFT code, r²SCAN+U single point with band energies, 3 runs (spin-polarised): from 11 s (20 atoms, 90 k-points, bands at 1 k-point) to 5.8 min (60 atoms, 30 k-points, bands at 38 k-points, cell with vacuum) on 16 vCPUs (AMD EPYC), summing to 10 min.", "Our DFT code, r²SCAN+U single point with band energies (20 atoms, 36 k-points, bands at 1 k-point, spin-polarised): 16 s on 4 vCPUs (AMD EPYC).", "Our DFT code, HSE06 single point, 3 runs (spin-polarised): from 2.4 min (20 atoms, 36 k-points) to 82 min (40 atoms, 9 k-points, cell with vacuum) on 16 vCPUs (AMD EPYC), summing to 2.5 h.", "Together these used 63 vCPU-hours.", "These runs were for 4 cuts of its faces together."]}}